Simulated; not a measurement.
{"formula": "NbNi15Al4", "space_group": "P4/mmm", "property": "relaxed structure and formation energy", "method": {"name": "r²SCAN", "program": "dft", "known_error": "On magnetic metals in our tests, it missed measured formation enthalpies by 0.08 eV per atom and volumes by 2% on average. Its competing phases and elements may have used any of our builds. Put on one zero, their energies agreed within 0.13 meV per atom in nine of ten, but about one magnetic run in fifty ended in another state."}, "notes": ["A learned potential took the relaxation's first steps, and DFT finished it. No distortion of lower symmetry was looked for, except any that an order of spins or orbitals brings, so the crystal may be unstable against one.", "The hull is built from a list of measured and predicted phases of these elements, in the same method. Most of those were relaxed by a learned potential and then loosely by DFT, which in a few left the potential's cell as it was.", "In our tests the cohesive energies of 22 transition metals missed by 0.4 eV per atom on average, and a compound carries its elements' errors in proportion.", "The states at the Fermi level are averaged over about 0.1 eV.", "A label such as Ni1 counts that element's sites, in the structure's order.", "The formation energy is relative to bcc Nb, ferromagnetic fcc Ni and fcc Al.", "Our list of phases has no other structure of this formula, so none was compared."], "caution": "Some of these results are doubtful; see the notes after them.", "structure": {"cell": {"a": 3.56, "c": 17.623}, "sites": [["Nb", "1a", 0, 0, 0], ["Ni", "1c", 0.5, 0.5, 0], ["Ni", "2e", 0, 0.5, 0.5], ["Ni", "2h", 0.5, 0.5, 0.2031], ["Ni", "2h", 0.5, 0.5, 0.4007], ["Ni", "4i", 0, 0.5, 0.1037], ["Ni", "4i", 0, 0.5, 0.3024], ["Al", "2g", 0, 0, 0.205], ["Al", "2g", 0, 0, 0.4011]], "relaxed_in": "r²SCAN", "before_relaxation": {"source": "a calculated one from the Alexandria database", "space_group": "P4/mmm", "cell": {"a": 3.597, "c": 17.854}, "sites": [["Nb", "1a", 0, 0, 0], ["Ni", "1c", 0.5, 0.5, 0], ["Ni", "2e", 0, 0.5, 0.5], ["Ni", "2h", 0.5, 0.5, 0.2035], ["Ni", "2h", 0.5, 0.5, 0.401], ["Ni", "4i", 0, 0.5, 0.104], ["Ni", "4i", 0, 0.5, 0.3026], ["Al", "2g", 0, 0, 0.2055], ["Al", "2g", 0, 0, 0.4013]]}}, "values": {"formation_energy_eV_per_atom": -0.404, "energy_above_hull_meV_per_atom": 1, "cohesive_energy_eV_per_atom": 4.93, "band_gap_eV": 0.0, "states_at_fermi_level_per_eV_per_atom": 0.47, "unenhanced_sommerfeld_coefficient_mJ_per_K2_per_mol_of_atoms": 1.1, "density_g_per_cm3": 8.04, "volume_Å3_per_atom": 11.17, "magnetic_order": "ferromagnetic", "kind_of_order_is_decided_in_this_method": false, "net_moment_μB_per_formula_unit": 2.61, "dimensions_of_bonding": 3, "is_polar": false, "nearest_neighbours_Å": {"Ni–Al": 2.47, "Ni–Ni": 2.48, "Nb–Ni": 2.52}, "neighbours": {"Nb": "12 Ni (4 at 2.52 and 8 at 2.55 Å) [cuboctahedron]", "Ni1": "4 Nb at 2.52 Å and 8 Ni at 2.55 Å [cuboctahedron]", "Ni2 and Ni6": "4 Al at 2.47 to 2.49 Å and 8 Ni at 2.48 to 2.52 Å [cuboctahedron]", "Ni3 and Ni4": "8 Ni at 2.48 to 2.50 Å and 4 Al at 2.52 Å [cuboctahedron]", "Ni5": "8 Ni (2 at 2.50, 4 at 2.52 and 2 at 2.55 Å), 2 Al at 2.52 Å and 2 Nb at 2.55 Å [cuboctahedron]", "Al1 and Al2": "12 Ni at 2.47 to 2.52 Å [cuboctahedron]"}, "shortest_distances_of_other_pairs_Å": {"Al–Al": 3.46, "Nb–Nb": 3.56, "Nb–Al": 3.61}, "lowest_mixture_of_other_formulas": [{"formula": "NbNi9Al2", "space_group": "P4/mmm", "share_of_atoms": 0.6, "formation_energy_eV_per_atom": -0.393, "structure_is_from": "the Materials Project"}, {"formula": "Ni3Al", "space_group": "Pm-3m", "share_of_atoms": 0.4, "formation_energy_eV_per_atom": -0.424, "structure_is_from": "the Materials Project"}], "energy_above_that_mixture_meV_per_atom": 1}, "notes_on_the_results": {"notes": ["The relaxed crystal is itself among the listed phases, one from Alexandria.", "The magnetic order is undecided, since the lowest states are too close to rank with confidence. DFT often gives a metal weak moments that the real one lacks, so this one's may not be real."]}, "run_times": {"relaxation_and_ground_state": ["The learned potential PET-OMat, first guess at the structure, which DFT may not use (20 atoms): 7 s on 4 vCPUs (Intel Xeon).", "r²SCAN single point, 17 runs: from 12 s (20 atoms, 50 k-points, spin-polarised) to 4.0 min (40 atoms, 484 k-points, spin-polarised) on 4 vCPUs, summing to 18 min.", "r²SCAN single point, 10 runs (spin-polarised): from 23 s (40 atoms, 98 k-points, light settings) to 1.7 min (40 atoms, 72 k-points, light settings) on 16 vCPUs, summing to 7.9 min.", "r²SCAN single point (40 atoms, 72 k-points, spin-polarised, light settings): 5 s on one H100 GPU.", "r²SCAN relaxation (20 atoms, 256 k-points, spin-polarised, 5 steps): 16 s on 16 vCPUs (AMD EPYC).", "r²SCAN single point, 8 runs (spin-polarised, light settings): from 97 s (40 atoms, 81 k-points) to 11 min (40 atoms, 72 k-points) on 16 vCPUs, summing to 54 min.", "r²SCAN single point, 4 runs (40 atoms, 81 k-points, spin-polarised, light settings): 24 to 48 min each on 4 vCPUs (AMD EPYC), summing to 2.4 h.", "r²SCAN single point, 4 runs (40 atoms, 81 k-points, spin-polarised, light settings): 14 s to 2.1 min each on one H100 GPU, summing to 4.5 min.", "r²SCAN single point with band energies (20 atoms, 968 k-points, bands at 123 k-points, spin-polarised): 1.8 min on 16 vCPUs (AMD EPYC).", "Together these used 28 vCPU-hours and 4.6 min of an H100."]}}